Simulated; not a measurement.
{"reaction": "Ta(NtBu)(NMe2)3 + NH3 → Ta(NtBu)(NH2)(NMe2)2 + HNMe2", "what": "Exchange of NMe2 in (tert-butylimido)tris(dimethylamido)tantalum with NH3, in the gas", "ligands": {"NtBu": "tert-butylimido", "NMe2": "dimethylamido", "NH2": "amido"}, "about": "Each species is calculated as one uncharged molecule in vacuum, in its lowest form found, whatever its form in a real solid, liquid or vapour. Molecules are chosen to fill series, and some have never been made.", "series": ["Exchange of X in Ta(NtBu)X3 with NH3, in the gas", "Exchange of NMe2 in Ta(NtBu)(NMe2)3 with a co-reactant, in the gas"], "method": {"program": "The DFT code, in Gaussian basis sets, with all electrons and scalar relativity (X2C).", "structures": "Shapes, conformers and spins were searched with the learned potential OrbMol-v2. The lowest few of each spin were then relaxed in PBE0-D3(BJ), which also gave the harmonic vibrations. That used x2c-TZVPPall on C and H, and the energies' basis on other atoms.", "energies": "Single points on those structures, each with a search for lower electronic states, in x2c-TZVPPall (quadruple zeta from K on) with added diffuse functions, and with no counterpoise correction. Open shells are unrestricted, and so is a singlet where that lowers it. Each species has the spin that is lowest in ωB97M-V, which is the main method. ωB97M(2) is a double hybrid.", "CCSD(T)": "On restricted Hartree–Fock orbitals, in x2c-TZVPPall, plus MP2's change on going to x2c-QZVPPall with added diffuse functions. Hf to Hg instead have cc-pwCVTZ-PP and cc-pwCVQZ-PP, with core potentials. The valence is correlated, with any shells just under it, and the rest is frozen. It isn't extrapolated to a complete basis.", "thermal_terms": "An ideal gas at 1 bar, of rigid rotors with PBE0-D3(BJ)'s unscaled harmonic vibrations. The entropy of modes under about 100 cm⁻¹ is damped by Grimme's formula. Only one conformer counts, so entropies and free energies of floppy molecules are rough. All the methods share these terms, and the spin–orbit shift.", "charges_and_bond_orders": "Intrinsic charges and spin populations come from the DFT code's own form of intrinsic atomic orbitals, and bond orders are Wiberg–Mayer indices in similar orbitals.", "spin_orbit_coupling": "Its shift is that of self-consistent two-component PBE0, in a triple-zeta basis with spin–orbit core potentials on heavy atoms. A light degenerate radical has its first-order lowering instead, and a free F, Cl or Br atom has its hydride's shift plus that lowering (an atom's from the DFT code's built-in PBE atom)."}, "check_against_measurements": "This reaction counts as unchecked, as the check had too few cases like it. On 30 measured exchange enthalpies (nearly all the mean, per ligand, of replacing all of a centre's halides, methyls or hydrides with HF or water), ωB97M-V is off by a mean of 5 kJ/mol (11%), and passes the marks that were set beforehand.", "check_of_the_search": "Of 139 random reactions that were searched again, with 2.5 times the effort and other random starts, 0 of 263 species and 2 of 32 saddles came out over 4 kJ/mol lower. The largest fall in a barrier was 41 kJ/mol (13%). The reaction enthalpies moved by a mean of 0.1 kJ/mol (0.04%). That leaves out 1 whose repeat hadn't ended.", "products_less_reactants": {"enthalpy_at_298_K_kJ_per_mol": {"ωB97M-V": 8.6, "PBE0-D3(BJ)": 9.7, "r²SCAN-D4": 9.9, "ωB97M(2)": 12.9, "CCSD(T)": 13.6}, "agreement": "The 5 values agree on its sign. They span 5 kJ/mol, or 57% of ωB97M-V's.", "its_parts_kJ_per_mol": {"ωB97M-V electronic energy": 8.5, "spin–orbit shift": 0.1, "PBE0-D3(BJ) zero-point energy": 2.8, "heating to 298 K": -2.8}, "PBE0-D3(BJ)_entropy_at_298_K_J_per_mol_K": 44, "ωB97M-V_Gibbs_energy_at_1_bar_kJ_per_mol": {"298 K": -4, "500 K": -15, "700 K": -25}, "D3(BJ)_dispersion's_part_of_PBE0's_value_kJ_per_mol": 11.4}, "barrier": {"path": "One step, in the reactant's spin, in which one molecule of the co-reactant binds to the centre, and passes a hydrogen to the leaving ligand's donor atom. No other mechanism was searched, and one may be faster. Any complex of the two reactants isn't calculated here. Where a Lewis acid meets a base such as NH3 or H2O, the barrier from their complex can be higher by 100 kJ/mol or more.", "search": "It's the lowest found in 48 tries with the learned potential OrbMol-v2, refined in PBE0-D3(BJ). Only the potential's own saddle, which lies close by, was followed downhill to both sides.", "check_against_measurements": "This kind of step is unchecked, as the check had no such case. A check on 9 measured activation energies (of β-hydride elimination from alkyls of B, Al and Ga, and of the decay of SiH4, Si2H6 and GeH4) missed its marks, as only 5 gave a saddle in PBE0. With ωB97M-V added for such saddles, 9 of the same cases give one, and ωB97M-V is off by a mean of 10 kJ/mol (6.3%), and most on Si2H6, whose saddle lies under its products. Its changes between like molecules are 83% off, and too few are clear for a verdict.", "from_the_separate_reactants_to_the_saddle_without_tunnelling": {"enthalpy_at_298_K_kJ_per_mol": {"ωB97M-V": 30.9, "PBE0-D3(BJ)": 25.0, "r²SCAN-D4": 23.3, "ωB97M(2)": 28.5}, "agreement": "The 4 values agree on its sign. They span 8 kJ/mol, or 24% of ωB97M-V's.", "its_parts_kJ_per_mol": {"ωB97M-V electronic energy": 37.0, "spin–orbit shift": 0.6, "PBE0-D3(BJ) zero-point energy": -1.1, "heating to 298 K": -5.6}, "PBE0-D3(BJ)_entropy_at_298_K_J_per_mol_K": -154, "ωB97M-V_Gibbs_energy_at_1_bar_kJ_per_mol": {"298 K": 77, "500 K": 108, "700 K": 138}, "D3(BJ)_dispersion's_part_of_PBE0's_value_kJ_per_mol": -18.1}, "saddle_in_PBE0-D3(BJ)": {"imaginary_wavenumber_cm⁻¹": 1242, "breaking": [{"bond": "N–H", "length_Å": 1.273, "order": 0.45}, {"bond": "Ta–N", "length_Å": 2.24, "order": 0.46}], "forming": [{"bond": "N–H", "length_Å": 1.305, "order": 0.4}, {"bond": "Ta–N", "length_Å": 2.264, "order": 0.43}], "moving_hydrogen's_intrinsic_charge_e": 0.3, "centre's_intrinsic_charge_e": 1.43, "atoms_Å": "Ta 0.000 0.000 0.000; C -0.307 -2.742 -3.038; C -1.068 -2.421 -1.751; C -2.524 -2.094 -2.084; C -1.013 -3.620 -0.804; N -0.469 -1.288 -1.119; H -0.336 -1.889 -3.717; H -0.742 -3.606 -3.546; H 0.739 -2.962 -2.815; H -3.012 -2.937 -2.580; H -2.575 -1.228 -2.746; H -3.076 -1.865 -1.170; H -1.547 -3.391 0.120; H -1.464 -4.504 -1.261; H 0.022 -3.851 -0.547; C 2.745 -1.437 -0.160; N 1.923 -0.373 0.362; C 2.701 0.537 1.168; H 3.193 -2.025 0.654; H 2.148 -2.102 -0.780; H 3.572 -1.042 -0.766; H 2.078 1.335 1.584; H 3.508 1.006 0.590; H 3.168 0.018 2.017; C 1.059 2.945 -0.634; N 0.495 1.776 -1.273; C 1.113 1.516 -2.555; H 0.537 3.156 0.306; H 0.956 3.834 -1.271; H 2.125 2.829 -0.405; H 0.594 0.701 -3.059; H 1.078 2.406 -3.198; H 2.167 1.225 -2.450; C -2.121 -0.320 2.227; N -0.719 -0.260 1.882; C 0.061 -0.756 2.994; H -2.748 0.003 1.399; H -2.421 -1.343 2.498; H -2.346 0.318 3.095; H 1.124 -0.763 2.764; H -0.093 -0.139 3.891; H -0.229 -1.784 3.261; N -1.761 1.356 -0.431; H -0.801 1.818 -1.128; H -2.531 0.958 -0.950; H -2.136 1.982 0.267"}}, "rates": {"method": "Transition-state theory for this one path, with no tunnelling or recrossing, for a free precursor molecule in 100 Pa of the co-reactant. It's capped where the step or its reverse would outrun the collisions of hard spheres 5 Å across. Where the two bind by over about 90 kJ/mol, most of the precursor can be held as their complex, and reacts more slowly than this. It's the forward rate alone, in the high-pressure limit, so a small molecule at a reactor's pressure can be far slower, and a surface far faster. The rates aren't checked against measurements, and an error of 10 kJ/mol changes one 8-fold at 300 °C. The methods share their entropies, whose error can be tenfold too, and isn't in the spread.", "200 °C": {"log10_of_the_rate_per_s": {"ωB97M-V": -1.5, "PBE0-D3(BJ)": -0.8, "r²SCAN-D4": -0.6, "ωB97M(2)": -1.2}, "spread_across_methods_in_powers_of_ten": 0.8, "in_ωB97M-V": {"set_by": "the saddle", "ΔH_kJ_per_mol": 31, "log10_of_the_prefactor_of_exp(−ΔH/RT)_per_s": 2.0}}, "300 °C": {"log10_of_the_rate_per_s": {"ωB97M-V": -0.8, "PBE0-D3(BJ)": -0.2, "r²SCAN-D4": -0.1, "ωB97M(2)": -0.6}, "spread_across_methods_in_powers_of_ten": 0.7, "in_ωB97M-V": {"set_by": "the saddle", "ΔH_kJ_per_mol": 32, "log10_of_the_prefactor_of_exp(−ΔH/RT)_per_s": 2.2}}, "400 °C": {"log10_of_the_rate_per_s": {"ωB97M-V": -0.3, "PBE0-D3(BJ)": 0.2, "r²SCAN-D4": 0.3, "ωB97M(2)": -0.1}, "spread_across_methods_in_powers_of_ten": 0.6, "in_ωB97M-V": {"set_by": "the saddle", "ΔH_kJ_per_mol": 33, "log10_of_the_prefactor_of_exp(−ΔH/RT)_per_s": 2.3}}}, "species": [{"species": "Ta(NtBu)(NMe2)3", "name": "(tert-butylimido)tris(dimethylamido)tantalum", "formula": "C10H27N4Ta", "spin": "singlet", "starts_relaxed": {"by the learned potential": 40, "by DFT, until clearly higher": 2}, "in_PBE0-D3(BJ)": {"bonds_to_the_centre": [{"ligand": "NtBu", "count": 1, "distances_Å": {"Ta–N": 1.77}, "bond_order": 2.04, "relaxed_force_constant_N_per_m": 739, "ligand's_intrinsic_charge_e": -0.42}, {"ligand": "NMe2", "count": 3, "distances_Å": {"Ta–N": 1.995}, "bond_order": 0.92, "relaxed_force_constant_N_per_m": 334, "ligand's_intrinsic_charge_e": -0.32}], "angles_degrees": {"N–Ta–N": [109, 110]}, "centre's_charge_e": {"intrinsic": 1.39, "Bader": 2.56}, "dipole_moment_D": 1.49, "highest_filled_level_eV": -5.67, "orbital_gap_eV": 5.37, "zero_point_energy_kJ_per_mol": 975.5, "entropy_at_298_K_J_per_mol_K": 642, "strongest_harmonic_infrared_bands_[cm⁻¹,km/mol]": [[993, 349], [1296, 214], [1348, 381], [2973, 636], [3010, 238]], "atoms_Å": "Ta 0.000 0.000 0.000; C -1.579 -1.748 -3.206; C -1.456 -2.238 -1.763; C -2.850 -2.506 -1.194; C -0.635 -3.526 -1.729; N -0.805 -1.238 -0.975; H -2.157 -0.823 -3.243; H -2.077 -2.494 -3.831; H -0.589 -1.553 -3.624; H -3.369 -3.270 -1.777; H -3.447 -1.592 -1.213; H -2.776 -2.849 -0.161; H -0.540 -3.887 -0.703; H -1.109 -4.308 -2.328; H 0.366 -3.347 -2.126; C 2.385 -1.965 0.355; N 1.836 -0.636 0.449; C 2.827 0.326 0.871; H 2.770 -2.307 1.326; H 1.623 -2.668 0.024; H 3.221 -2.004 -0.358; H 2.416 1.340 0.899; H 3.684 0.350 0.183; H 3.214 0.099 1.874; C 0.323 2.935 -0.370; N 0.094 1.688 -1.059; C -0.108 1.885 -2.472; H 0.434 2.784 0.709; H -0.515 3.632 -0.508; H 1.234 3.437 -0.728; H -0.289 0.933 -2.967; H -0.968 2.542 -2.666; H 0.770 2.353 -2.939; C -2.407 -0.115 1.968; N -1.057 0.290 1.666; C -0.423 0.926 2.796; H -2.859 -0.601 1.106; H -2.436 -0.818 2.813; H -3.030 0.748 2.242; H 0.616 1.192 2.576; H -0.944 1.848 3.090; H -0.401 0.263 3.672"}}, {"species": "NH3", "name": "ammonia", "formula": "H3N", "smiles": "N", "spin": "singlet"}, {"species": "Ta(NtBu)(NH2)(NMe2)2", "name": "amido(tert-butylimido)bis(dimethylamido)tantalum", "formula": "C8H23N4Ta", "spin": "singlet", "starts_relaxed": {"by the learned potential": 40, "by DFT, until clearly higher": 2}, "in_PBE0-D3(BJ)": {"bonds_to_the_centre": [{"ligand": "NtBu", "count": 1, "distances_Å": {"Ta–N": 1.765}, "bond_order": 2.07, "relaxed_force_constant_N_per_m": 747, "ligand's_intrinsic_charge_e": -0.41}, {"ligand": "NH2", "count": 1, "distances_Å": {"Ta–N": 2.0}, "bond_order": 0.96, "relaxed_force_constant_N_per_m": 333, "ligand's_intrinsic_charge_e": -0.37}, {"ligand": "NMe2", "count": 2, "distances_Å": {"Ta–N": 1.992}, "bond_order": 0.92, "relaxed_force_constant_N_per_m": 335, "ligand's_intrinsic_charge_e": -0.32}], "angles_degrees": {"N–Ta–N": [108, 110, 111]}, "centre's_charge_e": {"intrinsic": 1.41, "Bader": 2.57}, "dipole_moment_D": 1.52, "highest_filled_level_eV": -5.78, "orbital_gap_eV": 5.42, "zero_point_energy_kJ_per_mol": 825.8, "entropy_at_298_K_J_per_mol_K": 606, "strongest_harmonic_infrared_bands_[cm⁻¹,km/mol]": [[991, 174], [1297, 151], [1351, 380], [2974, 328], [3011, 154]], "atoms_Å": "Ta 0.000 0.000 0.000; C 0.872 3.795 0.535; C -0.268 3.171 -0.271; C -0.148 3.586 -1.737; C -1.610 3.643 0.287; N -0.188 1.747 -0.172; H 1.835 3.459 0.146; H 0.800 3.494 1.582; H 0.836 4.886 0.483; H -0.958 3.146 -2.322; H -0.199 4.672 -1.840; H 0.802 3.242 -2.150; H -1.708 3.352 1.334; H -2.432 3.195 -0.274; H -1.698 4.730 0.221; N 1.480 -0.347 1.299; H 2.087 0.356 1.690; H 1.661 -1.229 1.756; C 0.395 -0.149 -3.094; N 0.441 -0.755 -1.789; C 0.945 -2.107 -1.837; H -0.266 -0.708 -3.772; H 0.025 0.872 -3.024; H 1.390 -0.123 -3.560; H 0.296 -2.768 -2.429; H 1.026 -2.541 -0.834; H 1.952 -2.146 -2.275; C -1.866 -2.175 0.693; N -1.724 -0.739 0.662; C -2.920 -0.070 1.103; H -0.957 -2.676 0.341; H -2.687 -2.517 0.048; H -2.063 -2.541 1.709; H -2.786 1.009 1.062; H -3.174 -0.347 2.135; H -3.782 -0.334 0.474"}}, {"species": "HNMe2", "name": "dimethylamine", "formula": "C2H7N", "smiles": "CNC", "spin": "singlet"}], "run_times": ["search over shapes, conformers and spins, with the learned potential OrbMol-v2, 4 runs (4 to 42 atoms): 11 to 520 s each on 4 vCPUs (AMD EPYC).", "PBE0-D3(BJ) relaxations and vibrations, in the DFT code, 2 runs (36 to 42 atoms): 636 to 756 s each on 16 vCPUs (AMD EPYC).", "single points in four functionals, with PBE0's charges and bond orders, in the DFT code, 4 runs (36 to 46 atoms): 242 to 523 s each on 16 vCPUs (AMD EPYC, Intel Xeon).", "PBE0-D3(BJ) relaxations and vibrations, in the DFT code, 2 runs (4 to 10 atoms): 7 to 17 s each on 4 vCPUs (AMD EPYC).", "single points in four functionals, with PBE0's charges and bond orders, in the DFT code, 2 runs (4 to 10 atoms): 15 to 28 s each on 4 vCPUs (AMD EPYC).", "PBE0-D3(BJ) relaxation along soft imaginary modes, and vibrations, in the DFT code (36 atoms): 728 s on 16 vCPUs (AMD EPYC).", "PBE0 single points without and with spin–orbit coupling, in the DFT code, 3 runs (36 to 46 atoms): 31 to 73 s each on 16 vCPUs (AMD EPYC, Intel Xeon).", "CCSD(T) in a triple-zeta basis, and MP2 in a quadruple-zeta one, in the DFT code (42 atoms): 184 s on one H200.", "PBE0 single points without and with spin–orbit coupling, in the DFT code, 2 runs (4 to 10 atoms): 3 to 4 s each on 4 vCPUs (AMD EPYC).", "CCSD(T) in a triple-zeta basis, and MP2 in a quadruple-zeta one, in the DFT code (4 atoms): 3 s on 4 vCPUs (AMD EPYC).", "CCSD(T) in a triple-zeta basis, and MP2 in a quadruple-zeta one, in the DFT code (36 atoms): 111 s on one H100.", "CCSD(T) in a triple-zeta basis, and MP2 in a quadruple-zeta one, in the DFT code (10 atoms): 11 s on 8 vCPUs (AMD EPYC).", "search for the saddle point, with the learned potential OrbMol-v2 (46 atoms): 2,682 s on 4 vCPUs (AMD EPYC).", "PBE0-D3(BJ) saddle search and vibrations, in the DFT code (46 atoms): 863 s on 16 vCPUs (AMD EPYC)."]}